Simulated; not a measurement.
{"formula": "HfRhPt", "space_group": "P6_3/mmc", "property": "plasma frequency and Fermi velocity", "method": {"name": "r²SCAN", "program": "The DFT code and BoltzTraP2 26.3.1", "known_error": "In our tests on 28 metals, its plasma frequencies missed the measured ones by 13% in the median and were mostly too high, most of all in the magnets Fe and FeSn, at 1.7 and 2.6 times the measured."}, "notes": ["BoltzTraP2 interpolated the bands from 2618 irreducible k-points. The sums over the Fermi surface are at 300 K, without spin–orbit coupling. The plasma frequency is Drude's, unscreened. All electrons are taken to have one mean free path λ, which isn't calculated. Correlations that make electrons heavier are left out."], "values": {"plasma_frequency_eV": 3.79, "rms_fermi_velocity_1e5_m_per_s": 3.98, "resistivity_times_mean_free_path_1e-16_ohm_m2": 14.9, "lowest_plasma_frequency_eV": 3.64, "highest_plasma_frequency_eV": 4.06, "resistivity_times_mean_free_path_along_best_axis_1e-16_ohm_m2": 11.0, "resistivity_times_mean_free_path_along_worst_axis_1e-16_ohm_m2": 18.1}, "structure": {"cell": {"a": 4.525, "c": 5.504}, "sites": [["Hf", "2c", "1/3", "2/3", 0.25], ["Rh", "2d", "1/3", "2/3", 0.75], ["Pt", "2a", 0, 0, 0]], "relaxed_in": "r²SCAN", "starting_structure": "a calculated one from the Alexandria database"}, "ground_state": {"method": "r²SCAN", "program": "dft", "energy_above_hull_meV_per_atom": 65, "magnetic_order": "none"}, "notes_on_the_results": {"notes": ["The plasma frequency is 3.64 eV in the ab plane and 4.06 along c, with a root mean square of 3.79. On their own k-mesh, these sums have 0.56 states per eV and atom at the Fermi level.", "The resistivity times λ is 18.1 × 10⁻¹⁶ Ω m² in the ab plane and 11.0 along c, with a harmonic mean of 14.9."]}, "run_times": {"this_property": ["r²SCAN single point with band energies, 6 runs (6 atoms, 567 k-points): from 12 s (bands at 70 k-points) to 32 s (bands at 320 k-points) on 4 vCPUs (AMD EPYC), summing to 2.4 min.", "r²SCAN single point with band energies, 4 runs (6 atoms, 567 k-points): from 7 s (bands at 396 k-points) to 17 s (bands at 1,309 k-points) on 16 vCPUs (AMD EPYC), summing to 54 s.", "BoltzTraP2, band interpolation and Boltzmann transport, 5 runs (6 atoms, 3 bands): from 4 s (70 irreducible k-points) to 59 s (2,618 irreducible k-points) on 4 vCPUs (AMD EPYC), summing to 85 s.", "Together these used 29 vCPU-minutes."]}}